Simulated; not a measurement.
{"formula": "Ti3Au2", "space_group": "I4/mmm", "property": "relaxed structure and formation energy", "method": {"name": "r²SCAN", "program": "our DFT code", "known_error": "On alloys and other crystals with few anions or none in our tests, it missed measured formation enthalpies by 0.05 eV per atom and volumes by 1.5% on average. Its competing phases and elements may have used any of our builds. Put on one zero, their energies agreed within 0.13 meV per atom in nine of ten, but about one magnetic run in fifty ended in another state."}, "notes": ["A learned potential took the relaxation's first steps, and DFT finished it. No distortion of lower symmetry was looked for, except any that an order of spins or orbitals brings, so the crystal may be unstable against one.", "The values with spin–orbit coupling rest on a further run, with no atom moved and the spins started along c. All the others leave it out. In our tests on six compounds, our DFT code and VASP differed by 0.01 eV per atom on average in the coupling's effect on the formation energy.", "The hull is built from a list of measured and predicted phases of these elements, in the same method. Most of those were relaxed by a learned potential and then loosely by DFT, which in a few left the potential's cell as it was.", "In our tests the cohesive energies of 22 transition metals missed by 0.4 eV per atom on average, and a compound carries its elements' errors in proportion.", "The states at the Fermi level are averaged over about 0.1 eV.", "A label such as Ti1 counts that element's sites, in the structure's order.", "The formation energy is relative to ω-Ti (lower in r²SCAN than its usual form) and fcc Au.", "Our list of phases has no other structure of this formula, so none was compared.", "r²SCAN can give a metal moments that are too large, or that the real one lacks, and can choose the wrong order."], "structure": {"cell": {"a": 3.363, "c": 15.207}, "sites": [["Ti", "2a", 0, 0, 0], ["Ti", "4e", 0, 0, 0.3935], ["Au", "4e", 0, 0, 0.1948]], "relaxed_in": "r²SCAN", "before_relaxation": {"source": "a calculated one from the Open Quantum Materials Database", "space_group": "I4/mmm", "cell": {"a": 3.323, "c": 15.449}, "sites": [["Ti", "2a", 0, 0, 0], ["Ti", "4e", 0, 0, 0.3987], ["Au", "4e", 0, 0, 0.1935]]}}, "values": {"formation_energy_eV_per_atom": -0.375, "energy_above_hull_meV_per_atom": 66, "cohesive_energy_eV_per_atom": 4.56, "band_gap_eV": 0.0, "states_at_fermi_level_per_eV_per_atom": 0.48, "unenhanced_sommerfeld_coefficient_mJ_per_K2_per_mol_of_atoms": 1.13, "density_g_per_cm3": 10.38, "volume_Å3_per_atom": 17.19, "magnetic_order": "antiferromagnetic", "kind_of_order_is_decided_in_this_method": true, "net_moment_μB_per_formula_unit": 0.0, "formation_energy_with_spin_orbit_eV_per_atom": -0.4, "band_gap_with_spin_orbit_eV": 0.0, "states_at_fermi_level_with_spin_orbit_per_eV_per_atom": 0.47, "dimensions_of_bonding": 3, "is_polar": false, "nearest_neighbours_Å": {"Ti–Au": 2.73, "Ti–Ti": 2.88}, "neighbours": {"Ti1": "12 Ti (8 at 2.88 and 4 at 3.36 Å) and 2 Au at 2.96 Å", "Ti2": "5 Au (4 at 2.73 and 1 at 3.02 Å) and 9 Ti (4 at 2.88, 1 at 3.24 and 4 at 3.36 Å)", "Au": "6 Ti (4 at 2.73, 1 at 2.96 and 1 at 3.02 Å) and 4 Au at 2.91 Å"}, "lowest_mixture_of_other_formulas": [{"formula": "TiAu", "space_group": "Pmma", "share_of_atoms": 0.6, "formation_energy_eV_per_atom": -0.478, "structure_is_from": "the Materials Project"}, {"formula": "Ti3Au", "space_group": "Pm-3n", "share_of_atoms": 0.4, "formation_energy_eV_per_atom": -0.387, "structure_is_from": "the Materials Project"}], "energy_above_that_mixture_meV_per_atom": 66}, "run_times": {"relaxation_and_ground_state": ["The learned potential PET-MAD, first guess at the structure, which DFT may not use (5 atoms): 11 s on 4 vCPUs (Intel Xeon).", "Our DFT code, r²SCAN single point, 14 runs: from 4 s (5 atoms, 100 k-points, spin-polarised) to 2.6 min (10 atoms, 288 k-points, spin-polarised, light settings) on 4 vCPUs, summing to 6.7 min.", "Our DFT code, r²SCAN single point (10 atoms, 288 k-points, spin-polarised, light settings): 12 s on 16 vCPUs (AMD EPYC 9R45).", "Our DFT code, r²SCAN relaxation, 2 runs (spin-polarised): 27 s (10 atoms, 216 k-points, 6 steps) and 61 s (5 atoms, 512 k-points, 5 steps) on 4 vCPUs.", "Our DFT code, r²SCAN single point with band energies (10 atoms, 576 k-points, bands at 242 k-points, spin-polarised): 3 s on one H100 GPU.", "Our DFT code, r²SCAN single point with density of states (10 atoms, 100 k-points, 800-point k-mesh for the density of states, spin-polarised): 23 s on 4 vCPUs (AMD EPYC).", "Our DFT code, r²SCAN+SOC single point with density of states (10 atoms, 100 k-points, 800-point k-mesh for the density of states): 76 s on 4 vCPUs (Intel Xeon 6975P-C).", "Together these used 43 vCPU-minutes and 3 s of an H100."]}}